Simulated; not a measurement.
{"formula": "Ag2PtF6", "space_group": "P4_2/mnm", "property": "refractive index and optical absorption", "method": {"name": "r²SCAN by independent particles, moved to HSE06's gap, without excitons, local fields, phonons or spin–orbit coupling", "program": "dft", "known_error": "In our tests on 54 crystals with direct gaps over 1.2 eV, it missed the refractive index measured below the gap by 3% on average, while Abbe numbers were about a quarter too high, and absorption near the edge was often only half the measured."}, "notes": ["If p, d or f levels of Pt form a band edge, spin–orbit coupling mixes them, which can brighten a weak or forbidden transition, though not one that parity forbids, and can shrink the spread between polarisations.", "If this gap lies between the filled and the empty d levels of Pt, excitations within that shell can absorb light far below it.", "The onsets share the error of HSE06's gap. We have no test on such crystals, and in our tests on nine compounds of Pd, Pt or Ir without moments, none an oxide, fluoride or chloride, HSE06 missed the measured gap by 0.3 eV on average, either way.", "The remaining notes are on the crystal's structure and ground state.", "r²SCAN puts Cu's and Ag's filled d levels too high, so such a compound's gap is typically 1 to 2 eV too narrow, and can close."], "values": {"refractive_index_at_long_wavelengths": 1.85, "electronic_permittivity": 3.43, "refractive_index_at_589_nm": 1.95, "refractive_index_at_589_nm_by_polarisation": {"across c": 1.96, "along c": 1.92}, "birefringence_at_long_wavelengths": 0.023, "birefringence_at_589_nm": 0.044, "abbe_number": 10, "onset_of_direct_absorption_at_1_per_μm_eV": 3.56, "onset_above_band_gap_eV": 0.24, "onset_of_direct_absorption_at_10_per_μm_eV": 3.71, "direct_absorption_at_589_nm_per_μm": 0, "efficiency_of_an_ideal_solar_cell_0.5_μm_thick_by_direct_absorption_percent": 1.1}, "structure": {"cell": {"a": 5.173, "c": 10.523}, "sites": [["Ag", "4e", 0, 0, 0.3376], ["Pt", "2a", 0, 0, 0], ["F", "4f", 0.2675, 0.2675, 0], ["F", "8j", 0.3214, 0.3214, 0.3614]], "relaxed_in": "r²SCAN", "starting_structure": "a calculated one from the Open Quantum Materials Database"}, "ground_state": {"method": "r²SCAN", "program": "dft", "energy_above_hull_meV_per_atom": 0, "magnetic_order": "none"}, "notes_on_the_results": {"notes": ["Every transition is moved up by 1.38 eV, which makes the least direct gap 3.44 eV, as in HSE06. The band gap in HSE06 is 3.32 eV, and without phonons nothing is absorbed between the two.", "The transition across r²SCAN's least direct gap, at A, is weak: its Kane energy 2|p|²/m is 0.03 eV, as a mean over polarisations (0.00 across c and 0.08 along c). Several states lie at each end, and the Kane energy is summed over those at one end. The first transition at that point whose mean Kane energy is 1 eV or more lies 0.29 eV higher.", "Some polarisation reaches 1 per μm at 3.48 eV, and at 3.57 eV all of them do, a spread of 0.10 eV. By axis, it is first reached at 3.57 eV across c and 3.48 eV along c.", "Up to 10 eV, the mean ε₂, smoothed by 0.1 eV, has peaks of 8.6 at 3.9 eV, 0.76 at 5.2 eV, 2.8 at 8.2 eV and 6.0 at 8.8 eV."]}, "run_times": {"this_property": ["HSE06 single point with band energies (18 atoms, 75 k-points, bands at 6 k-points): 34 s on 16 vCPUs (AMD EPYC).", "r²SCAN single point with independent-particle optics (18 atoms, 64 k-points, 167 bands, k·p interpolation between the k-points): 65 s on 4 vCPUs (AMD EPYC).", "r²SCAN single point with independent-particle optics (18 atoms, 64 k-points, 1 k-point for the optics, 37 empty bands): 18 s on 4 vCPUs (AMD EPYC).", "Together these used 15 vCPU-minutes."]}}